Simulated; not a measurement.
{"formula": "Tl2Ag2PtO6", "space_group": "C2/m", "property": "spin–orbit splittings at the band edges", "method": {"name": "r²SCAN with spin–orbit coupling", "program": "dft", "known_error": "In our tests on 11 semiconductors with no atom heavier than tellurium, r²SCAN's split-off energies were typically 5% under the measured ones (in Carrier and Wei, arXiv:cond-mat/0403409), while its gaps are usually too narrow, and its spin splittings have had only one test against measurement (Sakano et al., arXiv:1205.3005)."}, "notes": ["The bands, and so the gap, were made self-consistent with spin–orbit coupling, with no atom moved.", "The crystal has an inversion, which with time reversal keeps every level twofold, so no band's spins are split.", "Coordinates of k are in the reciprocal axes of the conventional cell.", "The remaining notes are on the crystal's structure and ground state.", "r²SCAN puts Cu's and Ag's filled d levels too high, so such a compound's gap is typically 0.8 to 1.5 eV too narrow, and can close."], "values": {"r²SCAN_gap_without_the_coupling_eV": 0.58, "r²SCAN_gap_with_the_coupling_eV": 0.58, "valence_top_at": "near k = (0.22, 0, −0.31)", "conduction_bottom_at": "Γ", "valence_spin_splitting_meV": 0, "valence_spin_splitting_coefficient_α_eV_Å": 0, "conduction_spin_splitting_meV": 0, "conduction_spin_splitting_coefficient_α_eV_Å": 0}, "structure": {"cell": {"a": 5.826, "b": 9.959, "c": 6.111, "beta": 91.61}, "sites": [["Tl", "4g", 0, 0.3374, 0], ["Ag", "4h", 0, 0.1496, 0.5], ["Pt", "2a", 0, 0, 0], ["O", "4i", 0.2997, 0, 0.1675], ["O", "8j", 0.1322, 0.1499, 0.8237]], "relaxed_in": "r²SCAN", "starting_structure": "a calculated one from the Alexandria database"}, "ground_state": {"method": "r²SCAN", "program": "dft", "energy_above_hull_meV_per_atom": 65, "magnetic_order": "none"}, "notes_on_the_results": {"notes": ["Without the coupling, neither edge is a threefold level that lies clear of the other bands, so no split-off energy is given."]}, "run_times": {"this_property": ["r²SCAN+SOC single point with band energies (11 atoms, 96 k-points, with a search for the band edges over many further k-points): 23 s on 16 vCPUs (Intel Xeon)."]}}